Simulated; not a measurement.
{"formula": "Sr5Ca3Mn5Ti3O24", "space_group": "P1", "property": "band gap and magnetic moments under pressure", "method": {"name": "r²SCAN+U (U = 1.7 eV on Mn and 1.4 eV on Ti), from cells of slightly less and more volume with the shape and atoms relaxed, at 0 K", "program": "dft", "known_error": "In our tests of r²SCAN on nine mostly stiff crystals without moments, the gap's dE/d ln V was on average 1.0 eV from the measured one and its dE/dP 7 meV per GPa, though a soft crystal's error per GPa can be many times that, and those tests say nothing of a magnet's slopes."}, "notes": ["The remaining notes are on the crystal's structure and ground state.", "In our tests on oxides, the gap in r²SCAN with a U missed measured ones by 0.5 eV on average, and was about as often too wide as too narrow.", "r²SCAN+U can choose the wrong magnetic order, or give one to a crystal that really has none."], "caution": "The crystal's structure or ground state is in some doubt; see the notes after the results.", "values": {"gap_slope_with_pressure_meV_per_GPa": 21.2, "gap_slope_with_log_volume_eV": -3.94, "least_direct_gap_slope_with_log_volume_eV": -3.84, "log_moment_slope_with_log_volume": 0.51, "hydrostatic_bulk_modulus_GPa": 186}, "structure": {"cell": {"a": 7.64, "b": 7.618, "c": 7.624, "alpha": 89.99, "beta": 90.2, "gamma": 90.01}, "sites": [["Sr", "1a", 0, 0, 0], ["Sr", "1a", -0.004, 1.0007, 0.5004], ["Sr", "1a", 0.4972, 0.4964, 0.0099], ["Sr", "1a", 0.4893, -0.0006, 0.5005], ["Sr", "1a", 0.4872, -0.0002, 0.0029], ["Ca", "1a", 0.0123, 0.4976, 0.5101], ["Ca", "1a", 0.0128, 0.4966, 1.0187], ["Ca", "1a", 0.4984, 0.4953, 0.5092], ["Mn", "1a", 0.2476, 0.2514, 0.2565], ["Mn", "1a", 0.2478, 0.7449, 0.2565], ["Mn", "1a", 0.2471, 0.745, 0.7543], ["Mn", "1a", 0.247, 0.2517, 0.7543], ["Mn", "1a", 0.7483, 0.2508, 0.2563], ["Ti", "1a", 0.7502, 0.2517, 0.7533], ["Ti", "1a", 0.7482, 0.7446, 0.2571], ["Ti", "1a", 0.7502, 0.7452, 0.7539], ["O", "1a", 0.0024, 0.2376, 0.7387], ["O", "1a", 0.0035, 0.7228, 0.2767], ["O", "1a", 0.0029, 0.7599, 0.7329], ["O", "1a", 0.2201, 0.4983, 0.7754], ["O", "1a", 0.2258, 0.759, 0.0057], ["O", "1a", 0.2291, -0.0007, 0.2712], ["O", "1a", 0.2639, 0.2767, 0.5051], ["O", "1a", 0.231, 0.2377, 0.006], ["O", "1a", 0.2612, -0.0011, 0.7395], ["O", "1a", 0.2708, 0.72, 0.5053], ["O", "1a", 0.2653, 0.4981, 0.2375], ["O", "1a", 0.4924, 0.2677, 0.7636], ["O", "1a", 0.4927, 0.7297, 0.7692], ["O", "1a", 0.4931, 0.7634, 0.2375], ["O", "1a", 0.4962, 0.2314, 0.2409], ["O", "1a", 0.7242, 0.4942, 0.292], ["O", "1a", 0.7322, 0.7785, 0.5032], ["O", "1a", 0.7358, -0.001, 0.7829], ["O", "1a", 0.7664, 0.2857, 0.0081], ["O", "1a", 0.7355, 0.2178, 0.4996], ["O", "1a", 0.7712, 0.7112, 0.0046], ["O", "1a", 0.7655, 0.0029, 0.2257], ["O", "1a", 0.7599, 0.4981, 0.711], ["O", "1a", 0.999, 0.2788, 0.2735]], "relaxed_in": "r²SCAN+U (U = 1.7 eV on Mn and 1.4 eV on Ti)", "starting_structure": "a calculated one from the Alexandria database"}, "ground_state": {"method": "r²SCAN+U", "program": "dft", "energy_above_hull_meV_per_atom": 31, "band_gap_eV": 1.03, "magnetic_order": "ferrimagnetic", "kind_of_order_is_decided_in_this_method": false}, "notes_on_the_results": {"notes": ["With 2% less and more volume (steps of 0.02 in ln V), and the shape and atoms relaxed, in the same magnetic order, the pressure changes by +3.89 and −3.54 GPa, which is a bulk modulus of 186 GPa. Each 1% of volume changes a by 0.29%, b by 0.35% and c by 0.35%, and the angles too.", "The r²SCAN+U gap changes by +80 meV when squeezed and by −77 meV when stretched, so dE/d ln V is −3.94 eV and dE/dP is 21.2 meV per GPa.", "The least direct gap changes by +78 meV when squeezed and by −75 meV when stretched, so its dE/d ln V is −3.84 eV and its dE/dP is 20.7 meV per GPa.", "The integral of the spin density's size, which is 0.40 μB per atom, changes by −0.97% when squeezed and by +1.07% when stretched, so d ln m/d ln V is 0.51. The net moment doesn't change.", "The remaining notes are on the crystal's structure and ground state.", "The crystal's relaxation moved far from the starting structure.", "The magnetic order is undecided, since the lowest states are too close to rank with confidence."]}, "run_times": {"this_property": ["r²SCAN+U relaxation in a fixed cell, 11 runs (40 atoms, 96 k-points, spin-polarised): from 6.5 min (4 steps) to 14 min (6 steps) on 16 vCPUs (Intel Xeon), summing to 1.8 h.", "r²SCAN+U single point with band energies, 3 runs (40 atoms, 96 k-points, bands at 44 k-points, spin-polarised): 2.8 to 4.9 min each on 16 vCPUs (Intel Xeon), summing to 11 min.", "Together these used 32 vCPU-hours."]}}